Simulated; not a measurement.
{"formula": "AuSn2Se4", "space_group": "Cc", "property": "band gap", "method": {"name": "HSE06, without phonons or spin–orbit coupling, but for the values that name the coupling", "program": "dft", "known_error": "In our tests HSE06 closed several narrow gaps, of up to 0.3 eV, and an optical one of 0.75 eV. A zero can also be false where the real crystal has a lower symmetry."}, "notes": ["The calculation keeps the crystal's symmetry, so it could miss a gap that needs orbitals or charges to order, or atoms to pair."], "structure": {"cell": {"a": 10.274, "b": 11.808, "c": 7.825, "beta": 131.02}, "sites": [["Au", "4a", 0, 0.1258, 0], ["Sn", "4a", 0.0725, 0.4888, 0.7292], ["Sn", "4a", 0.3451, 0.2386, 0.7743], ["Se", "4a", 0.0612, 0.2564, 0.7391], ["Se", "4a", 0.1239, 0.2708, 0.2928], ["Se", "4a", 0.3238, 0.0063, 0.7645], ["Se", "4a", 0.3324, 0.4794, 0.7101]], "relaxed_in": "r²SCAN+rVV10", "starting_structure": "a calculated one from the Alexandria database"}, "values": {"band_gap_eV": 0.0, "band_gap_with_spin_orbit_eV": 0.0}, "ground_state": {"method": "r²SCAN+rVV10", "program": "dft", "energy_above_hull_meV_per_atom": 91, "band_gap_eV": 0.0, "band_gap_with_spin_orbit_eV": 0.0, "magnetic_order": "none"}, "notes_on_the_results": {"notes": ["When HSE06 is made self-consistent with spin–orbit coupling, there is still no gap.", "The remaining notes are on the crystal's structure and ground state.", "The crystal's structure is within 0.1 Å of space group I4_1md."]}, "run_times": {"this_property": ["HSE06 single point with band energies (14 atoms, 48 k-points, bands at 8 k-points): 70 s on 16 vCPUs (AMD EPYC).", "r²SCAN+SOC single point with band energies (14 atoms, 72 k-points, with a search for the band edges over many further k-points): 72 s on 16 vCPUs (AMD EPYC).", "HSE06+SOC single point with band energies (14 atoms, 48 k-points, bands at 3 k-points): 13 min on 16 vCPUs (AMD EPYC).", "r²SCAN single point (14 atoms, 3×3×3 k-mesh): 10 s on 4 vCPUs (AMD EPYC).", "r²SCAN single point (14 atoms, 288 k-points): 29 s on 16 vCPUs (AMD EPYC).", "r²SCAN single point with band energies (14 atoms, 5×5×5 k-mesh, bands at 173 k-points): 39 s on 16 vCPUs (AMD EPYC).", "Together these used 4.5 vCPU-hours."]}}